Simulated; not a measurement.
{"fragment": "CH2CCHCCH", "formula": "C5H4", "face": "NiAl(100)", "about": "Part of a network of reactions for the thermal atomic layer deposition of NiAl on itself. The slab was cut from the crystal at rev-vdW-DF2's lattice (a = 2.881 Å), and is 8.6 Å thick, with its lowest 57% of atoms held and Al outermost. In rev-vdW-DF2 its surface energy is 26% above that of the lowest face that was tried, (110), at chemical potentials midway between those of the film's equilibria with its two neighbouring solids. In rev-vdW-DF2's tests of this slab with Cl, CO and an adatom, a finer k-mesh than the energies' moved an energy of adsorption by up to 0.02 eV (1.4%), a wider cell (where the site was the same) by 0.007 eV (0.4%), and more held layers by 0.03 eV (1.9%), where the percentages are of those energies' mean size.", "method": "Plane-wave PAW DFT. rev-vdW-DF2 made the structures and vibrations, from starts that learned potentials proposed, and r²SCAN+rVV10, optB88-vdW and RPBE are single points on those structures. optB88-vdW is close kin to rev-vdW-DF2, so their agreement shows little, and RPBE has no dispersion, so it binds large fragments too weakly. A star marks what is adsorbed. Each fragment is alone in its cell on a clean face, where a film that grows is crowded and rough. Energies are electronic, with no zero-point energy unless they say so. The slab is Al48Ni36, with its lowest 48 atoms held, in a cell of 1.00 nm² by 25 Å, with a dipole correction. Its k-mesh is 2×2 shifted for structures and 3×3 shifted for energies, which are extrapolated from a Gaussian smearing of 0.2 eV. Each energy had a search for lower electronic states. rev-vdW-DF2's also tested for a magnet, and the other methods have spin only where it found one. Free molecules and solids were relaxed in rev-vdW-DF2 too, in cells and meshes of their own, and each method has one cutoff for them and the slab. Atoms count as bonded within 1.22 times the sum of their covalent radii plus 0.1 Å, and hollows of different stacking aren't told apart. Wavenumbers are with the slab held still, so by the reduced mass the stretch of a bond to one of its atoms is too low, by up to about half where that atom is much the lighter.", "search": "The learned potential PET-MAD relaxed 112 starts, which were made by docking it at random sites. It then tried 96 changes to the lowest. Another learned potential relaxed 144 more starts. DFT relaxed 5 of the proposed structures.", "known_errors": ["Against 9 binding energies of H, O and small molecules on Ru, Rh and Ir, derived from measurements, the mean absolute error was 0.33 eV (29% of the mean size) in rev-vdW-DF2, 0.49 (43%) in r²SCAN+rVV10, 0.33 (29%) in optB88-vdW and 0.29 (25%) in RPBE. In rev-vdW-DF2, all of them were too strong. RPBE's error is mostly that of NH₃ and two alkanes, which it binds too weakly or not at all. In rev-vdW-DF2, 7 differences between them of over 0.2 eV (0.61 on average) were 25% off, and 100% had the right sign. So rev-vdW-DF2 missed our pass mark (0.2 eV and 25%, with differences under 50% off and 85% right in sign). Trends between faces are barely tested. No measured case had a halogen, a precursor or a large ligand, or was on Mo or a compound.", "A random 75 early fragments were searched again, about three times as hard and from another seed. In rev-vdW-DF2 that found a state over 0.1 eV lower (3% of a mean formation energy) in 6 of them, by at most 0.8 eV. The larger ones among them had had about 50 to 65 starts on PET-MAD, where later ones have 112."], "first_starts_that_became_something_else_on_PET-MAD": {"[CH][C]12[CH][C]1[CH2]2*": 1, "CH2CCHCC* + H*": 1, "cyclo[C(CH2)CHCCH]*": 1, "CH2CCHCHC*": 1, "others": 2}, "adsorption_energy_eV": {"reaction": "CH2CCHCCH(g) → CH2CCHCCH*", "rev-vdW-DF2": -4.55, "r²SCAN+rVV10": -4.85, "optB88-vdW": -4.56, "RPBE": -3.36, "range": "1.49 eV, 34% of their mean size (0.30 eV without RPBE)", "signs": "agree"}, "formation_energy_eV": {"reaction": "5 CH4(g) → CH2CCHCCH* + 8 H2(g)", "rev-vdW-DF2": 4.82, "r²SCAN+rVV10": 5.49, "optB88-vdW": 4.68, "RPBE": 6.29, "range": "1.61 eV, 30% of their mean size (0.81 eV without RPBE)", "signs": "agree"}, "desorption": {"about": "Whole, by detailed balance with an ideal gas, assuming that every collision sticks with no barrier, on 15 sites a nm². It may react sooner. The adsorbate's atoms vibrate harmonically on a rigid slab, with imaginary modes and those under 50 cm⁻¹ raised to that, which understates the entropy of what is loosely bound.", "°C": [200, 300, 400], "rev-vdW-DF2_zero_point_change_on_adsorbing_eV": 0.04, "free_energy_of_adsorption_at_10_Pa_eV": {"rev-vdW-DF2": [-3.01, -2.68, -2.36], "r²SCAN+rVV10": [-3.31, -2.99, -2.66], "optB88-vdW": [-3.02, -2.69, -2.37], "RPBE": [-1.82, -1.49, -1.17]}, "log10_rate_constant_per_s": {"rev-vdW-DF2": [-28.0, -19.6, -13.8], "r²SCAN+rVV10": [-31.3, -22.3, -16.0], "optB88-vdW": [-28.1, -19.7, -13.8], "RPBE": [-15.4, -9.2, -4.9], "range": [15.9, 13.1, 11.1], "range_without_RPBE": [3.3, 2.7, 2.2]}}, "in_rev-vdW-DF2": {"bonded": "C to 2 Al (×3); C to 1 Al (×2)", "bonds_to_the_slab_Å": {"C1–Al(s)": [2.07, 2.13], "C3–Al(s)": [1.99, 2.25], "C4–Al(s)": [2.3], "C6–Al(s)": [2.15, 2.39], "C7–Al(s)": [2.16]}, "own_bonds_Å": {"C1–H2": 1.1, "C1–C3": 1.47, "C3–C4": 1.42, "C4–H5": 1.11, "C4–C6": 1.48, "C6–C7": 1.42, "C7–H8": 1.09, "C7–H9": 1.1}, "bader_charge_e": -3.33, "bader_charges_e": {"C1": -1.15, "H2": 0.01, "C3": -0.85, "C4": -0.28, "H5": 0.02, "C6": -0.68, "C7": -0.45, "H8": 0.02, "H9": 0.02}, "work_function_eV": {"clean": 4.22, "with_it": 4.04}, "largest_move_of_a_slab_atom_Å": 0.28, "wavenumbers_cm-1": "171 195 241 280 305 360 426 457 486 512 562 691 696 784 836 924 994 1069 1119 1187 1234 1329 1423 2918 2941 2964 3051", "poses_and_their_eV_above_it_on_the_structures_mesh": [["C to 2 Al (×3); C to 1 Al (×2)", 0.0], ["C to 2 Al (×3); C to 1 Al (×2)", 0.04], ["C to 2 Al (×3); C to 1 Al (×2)", 0.32], ["C to 2 Al (×3); C to 1 Al", 0.35], ["C to 1 Al (×4)", 0.58]], "structure_Å": "C1 0.00 0.00 1.51; H2 -0.20 0.33 2.55; C3 1.13 -0.93 1.32; C4 2.40 -1.00 1.94; H5 2.67 -0.31 2.76; C6 3.40 -2.06 1.66; C7 4.71 -1.81 2.14; H8 5.40 -2.65 2.27; H9 4.90 -0.95 2.79; Al(s) -1.41 -0.59 0.11; Al(s) 0.15 1.62 0.14; Al(s) 0.92 -2.21 -0.18; Al(s) 2.56 0.05 -0.11; Al(s) 3.31 -3.61 0.17; Al(s) 5.03 -1.41 0.04"}, "run_times": ["a search for a fragment's poses with the learned potential PET-MAD (93 atoms): 540 s on 16 vCPUs (AMD EPYC).", "relaxations with a learned potential, and not DFT (93 atoms): 35 s on one shared H100.", "rev-vdW-DF2 relaxation of a slab, 6 runs (84 to 93 atoms): 53 to 220 s each on 16 vCPUs (AMD EPYC, Intel Xeon).", "rev-vdW-DF2 single point on a slab, with a search for lower electronic states, 3 runs (84 to 93 atoms): 25 to 548 s each on 16 vCPUs (AMD EPYC, Intel Xeon).", "r²SCAN+rVV10 single point on a slab, with a search for lower electronic states, 2 runs (84 to 93 atoms): 202 to 214 s each on 16 vCPUs (Intel Xeon).", "optB88-vdW single point on a slab, with a search for lower electronic states, 2 runs (84 to 93 atoms): 37 to 83 s each on 16 vCPUs (AMD EPYC, Intel Xeon).", "RPBE single point on a slab, with a search for lower electronic states, 2 runs (84 to 93 atoms): 44 to 58 s each on 16 vCPUs (Intel Xeon).", "rev-vdW-DF2 force constants of an adsorbate by finite differences in the DFT code, 2 runs (93 atoms): 650 to 777 s each on 16 vCPUs (Intel Xeon)."]}